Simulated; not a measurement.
{"film": "amorphous In–Ga–Zn oxide (In:Ga:Zn = 10:1:1)", "defect": "one added H", "method": "Plane-wave PAW DFT in VASP 6.6.1, with the potentials In_d, Ga_d_GW, Zn, O and H, at 450 eV, in a periodic amorphous cell of about 72 metal atoms, made self-consistent at the one k-point (¼, ¼, ¼). Each run begins with a rough one in PBEsol, which in a charged cell gives a BRMIX warning, as it starts from neutral atoms. Every run is a single point at a structure that r²SCAN relaxed in our DFT code, in a cell that a learned potential had quenched. A defect's structure is a minimum from a search about one site. It needn't be the lowest there, nor its charge the stable one. The cell has one defect for about 100 O, and a uniform background cancels any charge. Its O are matched to the perfect film's by the least movement, which also names any vacant site, and a distance from the defect is from the nearest of that site and its H. r²SCAN and LAK are meta-GGAs, and HSE06 is a screened hybrid. A quadrupole coupling, as NMR sees it, is C_Q = eQV_zz/h, where V_zz is the largest principal value in size of the electric field gradient at the nucleus, with the atoms at rest and no spin. η is that tensor's asymmetry, from 0 to 1, and near 1 the sign of C_Q means little. Q is 2.85783 for ²H, −25.58 for ¹⁷O, 772 for ¹¹⁵In, 107 for ⁷¹Ga and 122 for ⁶⁷Zn, in mb (Pyykkö, Mol. Phys. 116, 1328, 2018), the last good to 8%. The cores are frozen, so their polarisation is left out. The atoms described are any H, any hydroxyl's O, the nearest metal to any H on metal and, where electrons are trapped, the nearby metal or pair of metals whose spheres gain most s electrons in r²SCAN. Beside an H, those must also match the metals that hold the electrons in our DFT code. If that leaves no O or no metal, the most changed one is added, which is that within 4 Å whose 1s level the defect moves most, up or down. In, Ga and Zn count as bonded to O within 2.65, 2.35 and 2.5 Å, and to H within 2.45, 2.2 and 2.25, and H to O within 1.3.", "film's_making": "The film is modelled by 7 cubic, periodic and stoichiometric cells of 177 atoms, with no surface and no hydrogen of their own. A learned potential cooled each from a melt, at 30 K/ps from 1,900 to 700 K, at no pressure. Most compositions were cooled more slowly, but those like this one then tend to crystallise. 1 more of this film's cells was dropped for beginning to crystallise. r²SCAN relaxed the cells to zero pressure, though a cube keeps a shear stress of about 1 GPa, and aged them: it put a vacancy (neutral, and +2) or a proton at each O, or a hydride beside each metal atom, relaxed, undid that and relaxed again, and kept any form that was over 0.04 eV lower with no O–O or metal–metal bond. A wider search can still find lower ones. A sputtered or ALD film isn't made so, and its structure may differ.", "known_errors": "Against PySCF's r²SCAN with all electrons in 11 small molecules, the gradients at In, Ga and Zn were on average 10 to 12% too small with the usual potentials, and 2 to 4% with semicore ones, which free the next s and p shells. With either they were about 4% too small at O, and 3% too large at H. In four cells of amorphous InGaZnO₄, semicore potentials raised In's by 10%, Ga's by 9% and Zn's by 4%. No value here is corrected for that. In five defects' cells with the usual potentials, a cutoff of 600 eV or four k-points moved an element's in r²SCAN by under 1% on average. No larger cell was tried, and no second code has repeated a film.", "lab_check": "Against seven measured couplings of Zn, Ga and O in crystalline oxides and hydroxides, r²SCAN's median miss was 20%, which misses our bar of 15%, LAK's 20% and HSE06's 18%. r²SCAN's were 20 to 26% too small at three Ga, 43% at the one Zn, and up to 17% too large at three O. With semicore potentials, which we tried afterwards, its median miss was 18%. We found none at In or H, or in a film.", "series": "Quadrupole couplings: added H atoms in amorphous In–Ga–Zn oxide (In:Ga:Zn = 10:1:1)", "cell": {"name": "cell 5, site 95", "atoms_with_no_defect": "In60 Ga6 Zn6 O105", "side_Å": 13.35, "film's_density_g/cm³": 6.57}, "charge": "−1", "hydrogen_is": "a hydroxyl", "atoms_within_4_Å_of_the_defect_or_described_below,_by_their_numbers_in_this_cell,_xyz_in_Å": "H 177: 0.00 0.00 0.00; O 173: 0.44 0.86 -0.23; O 151: -1.08 -1.24 0.53; O 114: -1.53 -0.19 -2.02; In 47: 0.41 2.17 1.52; In 49: 2.25 0.66 -1.46; In 27: -2.06 1.61 -1.06; O 101: 2.63 -1.07 -0.26; In 54: -1.53 -2.16 -1.35; O 91: -0.51 0.81 2.85; In 25: 0.02 -2.65 1.50; In 57: -2.09 -0.31 2.20; O 155: -2.73 1.12 0.79; Ga 60: 2.74 -0.71 1.49; O 119: 0.42 -3.12 -0.81; O 169: 2.26 0.94 2.16; O 113: -0.78 3.22 -0.20; O 95: 1.71 -1.80 2.59; O 128: 1.25 1.87 -2.82; In 29: -0.61 0.71 -3.67; O 75: 2.26 -0.97 -2.95; In 37: 2.32 -2.65 -1.56; In 7: 3.49 2.47 0.40", "about_this_form": ["Its H is bonded as at charge +1, and metals nearby trap the two further electrons. Except in Ga-rich films with no In, such forms nearly always lie over their site's form at +1 in HSE06, even with the Fermi level at the conduction edge.", "The film doesn't go back once this defect is undone, so its changes include a lasting rearrangement."], "nuclei": [{"nucleus": "²H of atom 177", "is": "a hydroxyl's H", "neighbours_(and_how_many_O_each_metal_has)": "nearest O at 0.992 and 1.73 Å; its O has In at 2.19 Å (6 O), In at 2.20 Å (4 O)", "C_Q_MHz": {"r²SCAN": 0.213, "LAK": 0.212, "HSE06": 0.214}, "η": {"r²SCAN": 0.06, "LAK": 0.06, "HSE06": 0.06}}, {"nucleus": "¹⁷O of atom 173", "is": "a hydroxyl's O", "neighbours_(and_how_many_O_each_metal_has)": "In at 2.19 Å (6 O), In at 2.20 Å (4 O); H at 0.992 Å", "from_the_defect_Å": 0.99, "in_the_perfect_film": "In at 2.08 Å (5 O), In at 2.09 Å (5 O), In at 2.19 Å (5 O), In at 2.39 Å (6 O)", "moved_from_there_Å": 3.78, "in_the_perfect_film_in_r²SCAN": {"C_Q_MHz": -2.26, "η": 0.96}, "C_Q_MHz": {"r²SCAN": 5.01, "LAK": -5.11, "HSE06": 5.13}, "η": {"r²SCAN": 0.93, "LAK": 0.96, "HSE06": 0.9}}, {"nucleus": "¹¹⁵In of atom 7", "is": "a metal with a share of the trapped electrons", "neighbours": "O at 2.00, 2.17, 2.30 and 2.65 Å; nearest metal In at 2.88 Å", "from_the_defect_Å": 4.3, "in_the_perfect_film": "O at 1.97, 2.08, 2.09, 2.24 and 2.37 Å; nearest metal In at 3.15 Å", "moved_from_there_Å": 0.56, "s_electrons_gained_in_r²SCAN": 0.12, "in_the_perfect_film_in_r²SCAN": {"C_Q_MHz": -374, "η": 0.46}, "C_Q_MHz": {"r²SCAN": -331, "LAK": -339, "HSE06": -348}, "η": {"r²SCAN": 0.91, "LAK": 0.91, "HSE06": 0.91}}, {"nucleus": "¹¹⁵In of atom 49", "is": "a metal with a share of the trapped electrons", "neighbours": "O at 2.09, 2.13, 2.20 and 2.20 Å; nearest metal In at 2.88 Å", "from_the_defect_Å": 2.76, "in_the_perfect_film": "O at 2.07, 2.08, 2.09, 2.11 and 2.28 Å; nearest metal In at 3.20 Å", "moved_from_there_Å": 0.7, "s_electrons_gained_in_r²SCAN": 0.06, "in_the_perfect_film_in_r²SCAN": {"C_Q_MHz": 267, "η": 0.02}, "C_Q_MHz": {"r²SCAN": 219, "LAK": 224, "HSE06": 230}, "η": {"r²SCAN": 0.78, "LAK": 0.66, "HSE06": 0.77}}], "other_atoms_within_4_Å": {"columns": "the atom (and its neighbours), its distance from the defect in Å, C_Q in MHz in the perfect film in r²SCAN, the same here in r²SCAN, LAK and HSE06, and η here in r²SCAN", "rows": ["O 151 (In3) 1.73 5.03 3.20 2.94 3.43 0.25", "O 114 (In3) 2.54 4.83 5.11 4.80 5.37 0.83", "In 47 (6 O, was 5 O) 2.68 258 231 229 241 0.67", "In 27 (5 O) 2.83 316 230 230 241 0.89", "O 101 (In2Ga) 2.85 5.05 5.11 4.69 5.32 0.42", "In 54 (5 O) 2.97 234 199 195 209 0.35", "O 91 (In3) 3.01 5.57 4.82 4.45 5.11 0.08", "In 25 (6 O) 3.05 -312 -299 -298 -315 0.37", "In 57 (6 O) 3.06 136 187 184 196 0.89", "O 155 (In3) 3.06 4.57 4.86 4.40 5.20 0.02", "Ga 60 (4 O) 3.20 -8.8 -14.9 -14.9 -15.5 0.98", "O 119 (In4) 3.25 3.44 3.76 3.55 3.93 0.76", "O 169 (In3Ga, was In2Ga) 3.26 -2.93 2.81 2.63 2.95 0.78", "O 113 (In4) 3.32 2.81 2.79 2.63 2.92 0.70", "O 95 (In3Ga) 3.59 2.57 -1.52 -1.44 -1.59 0.81", "O 128 (In4) 3.61 1.99 -1.71 -1.54 -1.82 0.82", "In 29 (6 O) 3.78 358 359 356 375 0.20", "O 75 (In3Ga) 3.84 3.07 3.00 2.80 3.16 0.17", "In 37 (5 O) 3.86 230 231 229 242 0.13"]}, "run_times": ["r²SCAN ground state, with core levels and field gradients, in VASP, 2 runs (177 to 178 atoms): 831 to 866 s each on 16 vCPUs (AMD EPYC).", "LAK ground state, with core levels and field gradients, in VASP (178 atoms): 700 s on 16 vCPUs (Intel Xeon).", "HSE06 ground state, with core levels and field gradients, in VASP (178 atoms): 4,061 s on 16 vCPUs (AMD EPYC)."]}